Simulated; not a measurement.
{"formula": "Ti2GaC", "space_group": "R-3m", "property": "electric field gradients and quadrupole couplings", "method": {"name": "r²SCAN", "program": "dft", "known_error": "In our tests on 74 crystals, 83 quadrupole couplings of various elements lay typically 10% from the measured ones, and within 25% four times in five, though small ones can be far off."}, "notes": ["The gradients are for atoms at rest. Vzz is the tensor's principal value of largest size. A coupling is the size of eQVzz/h, for the isotope's tabulated quadrupole moment Q (Stone, IAEA, INDC(NDS)-0833, 2021)."], "caution": "Some of these results are doubtful; see the notes after them.", "values": {"sites": {"Ti": {"Vzz_1e21_V_per_m2": 2.15, "asymmetry": 0.0, "isotope": "49Ti", "quadrupole_coupling_size_MHz": 12.8, "highest_NQR_line_MHz": 2.75}, "Ga": {"Vzz_1e21_V_per_m2": -16.5, "asymmetry": 0.0, "Vzz_axis": "along c", "isotope": "69Ga", "quadrupole_coupling_size_MHz": 68.1, "highest_NQR_line_MHz": 34.1}, "C": {"Vzz_1e21_V_per_m2": 0.12, "asymmetry": 0.0}}}, "structure": {"cell": {"a": 3.068, "c": 20.019}, "sites": [["Ti", "6c", 0, 0, 0.2239], ["Ga", "3a", 0, 0, 0], ["C", "3b", 0, 0, 0.5]], "relaxed_in": "r²SCAN", "starting_structure": "a calculated one from the Alexandria database"}, "ground_state": {"method": "r²SCAN", "program": "dft", "energy_above_hull_meV_per_atom": 33, "magnetic_order": "none"}, "notes_on_the_results": {"notes": ["By Löwdin's projections, Ga's p orbital along the axis of Vzz holds 1.09 electrons, and the two across it 0.66 each on average. These counts move charge from anions to cations, so they compare only between sites with like neighbours, and to about 0.03 electron. In our tests such counts followed large changes of a gradient, but not always those of about 10%.", "At Ti and C, a coarser mesh of k-points may change the gradient by up to a quarter, or by 0.04 × 10²¹ V/m² where it is small.", "The remaining notes are on the crystal's structure and ground state.", "The crystal lies 33 meV per atom above another structure of this formula, one from the Materials Project in space group P6_3/mmc."]}, "run_times": {"this_property": ["r²SCAN single point with electric field gradients (4 atoms, 21,600 k-points): 18 s on 16 vCPUs (AMD EPYC).", "r²SCAN single point with electric field gradients (4 atoms, 7,744 k-points): 21 s on 4 vCPUs (AMD EPYC).", "r²SCAN single point (4 atoms, 4,624 k-points): 20 s on 4 vCPUs (AMD EPYC).", "Together these used 7.5 vCPU-minutes."]}}